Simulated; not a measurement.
{"formula": "Pd4Te3Br4", "space_group": "P-1", "property": "refractive index and optical absorption", "method": {"name": "r²SCAN+rVV10 by independent particles, moved to HSE06's gap, without excitons, local fields, phonons or spin–orbit coupling", "program": "dft", "known_error": "In our tests on 54 crystals with direct gaps over 1.2 eV, it missed the refractive index measured below the gap by 3% on average, while Abbe numbers were about a quarter too high, and absorption near the edge was often only half the measured."}, "notes": ["Local fields would lower the index and the absorption most for light polarised perpendicular to its layers. In our tests on four layered semiconductors, that index less the one within the layers was 0.2 to 0.6 too high, so a large birefringence may be half the real one, and a small one many times too small or of the wrong sign. If p, d or f levels of Te form a band edge, spin–orbit coupling mixes them, which can brighten a weak or forbidden transition, though not one that parity forbids, and can shrink the spread between polarisations.", "The onsets share the error of HSE06's gap. In our tests on nine compounds of Pd, Pt or Ir without moments, none an oxide, fluoride or chloride, HSE06 missed the measured gap by 0.3 eV on average, either way.", "Coordinates of k are in the reciprocal axes of the conventional cell."], "caution": "The crystal's structure or ground state is in some doubt; see the notes after the results.", "structure": {"cell": {"a": 8.488, "b": 8.473, "c": 8.669, "alpha": 73.03, "beta": 82.74, "gamma": 88.79}, "sites": [["Pd", "2i", 0.0151, 0.0804, 0.2014], ["Pd", "2i", 0.059, 0.2884, 0.4969], ["Pd", "2i", 0.2829, 0.9184, 0.5111], ["Pd", "2i", 0.4257, 0.3139, 0.1636], ["Te", "2i", 0.1187, 0.3628, 0.1909], ["Te", "2i", 0.3085, 0.0205, 0.2026], ["Te", "2i", 0.352, 0.218, 0.4783], ["Br", "2i", 0.0452, 0.2108, 0.8046], ["Br", "2i", 0.2291, 0.627, 0.5102], ["Br", "2i", 0.2782, 0.832, 0.823], ["Br", "2i", 0.4734, 0.3926, 0.8495]], "relaxed_in": "r²SCAN+rVV10", "starting_structure": "a calculated one from the Materials Project"}, "values": {"refractive_index_at_long_wavelengths": 3.2, "electronic_permittivity": 10.3, "refractive_index_at_589_nm": 3.78, "refractive_index_at_589_nm_by_polarisation": {"at 40° from b": 3.67, "at 30° from c": 3.73, "at 46° from a": 3.95}, "birefringence_at_long_wavelengths": 0.304, "birefringence_at_589_nm": 0.279, "abbe_number": null, "onset_of_direct_absorption_at_1_per_μm_eV": 1.54, "onset_above_band_gap_eV": 0.2, "onset_of_direct_absorption_at_10_per_μm_eV": 1.83, "direct_absorption_at_589_nm_per_μm": 21, "efficiency_of_an_ideal_solar_cell_0.5_μm_thick_by_direct_absorption_percent": 26.6}, "ground_state": {"method": "r²SCAN+rVV10", "program": "dft", "energy_above_hull_meV_per_atom": 0, "magnetic_order": "none"}, "notes_on_the_results": {"notes": ["Every transition is moved up by 0.61 eV, which makes the least direct gap 1.49 eV, as in HSE06. The band gap in HSE06 is 1.34 eV, and without phonons nothing is absorbed between the two.", "The transition across r²SCAN+rVV10's least direct gap, at a point near k = (0.03, 0.29, 0.56), is weak: its Kane energy 2|p|²/m is 0.02 eV, as a mean over polarisations. The first transition at that point whose mean Kane energy is 1 eV or more lies 1.37 eV higher.", "Some polarisation reaches 1 per μm at 1.51 eV, and at 1.61 eV all of them do, a spread of 0.09 eV. The first polarisation lies at 42° from a and the last at 18° from b, 75° apart.", "Up to 8 eV, the mean ε₂, smoothed by 0.1 eV, has a peak of 16 at 2.8 eV.", "Light of 589 nm lies above the direct gap, so the index there is the real part of a complex one, which we haven't tested and which can change fast with the wavelength. The mean index doesn't rise from 656 nm to 486, where it is 4.26 and 4.08, so it has no Abbe number.", "Sunlight (AM1.5G) offers 35.1 mA/cm² above the band gap of 1.34 eV, of which a film 500 nm thick on a mirror, with no reflection at its front, absorbs 27.9 by direct transitions. With only the radiative loss of a perfect absorber with that gap, a film's efficiency would be 26.6%.", "The remaining notes are on the crystal's structure and ground state.", "In our tests on compounds of Rh, Ir, Pd, Pt or Au with oxygen or a halogen, so narrow a gap in r²SCAN+rVV10 was typically 45 to 65% narrower than HSE06's, which may itself be too wide."]}, "run_times": {"this_property": ["HSE06 single point with band energies (22 atoms, 3×3×3 k-mesh, bands at 9 k-points): 53 s on 32 vCPUs (AMD EPYC).", "r²SCAN+rVV10 single point with independent-particle optics (22 atoms, 60 k-points, 294 bands, k·p interpolation between the k-points): 2.0 min on 16 vCPUs (AMD EPYC).", "r²SCAN+rVV10 single point with independent-particle optics (22 atoms, 60 k-points, 1 k-point for the optics, 74 empty bands): 61 s on 16 vCPUs (AMD EPYC).", "Together these used 76 vCPU-minutes."]}}